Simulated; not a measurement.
{"property": "XPS core-level shifts at a defect", "host": "bulk 2H-WSe₂", "formula": "WSe2", "space_group": "P6_3/mmc", "defect": "Cl on a site of Se next to P on a site of Se", "symbol": "Cl_Se–P_Se(0)", "charge": 0, "series": ["Core-level shifts of Cl in bulk 2H-WSe₂", "Core-level shifts of P in bulk 2H-WSe₂", "Core-level shifts of the host's atoms around a guest on a site of Se next to P on a site of Se in bulk 2H-WSe₂"], "method": "Every value is calculated by DFT, and not measured, in the plane-wave PAW program VASP 6.6.1. The cell has 120 sites, on the measured lattice (Schutte et al., Journal of Solid State Chemistry, 1987, doi:10.1016/0022-4596(87)90057-0), with one mean-value k-point, a cutoff of 320 eV and the PAW files Cl_GW, P_GW, Se_GW and W_sv. The start is the lowest state of this charge in an earlier search of many sites, shapes and spins, in r²SCAN and HSE06. Its relaxation is in the meta-GGA r²SCAN, as a closed shell. That state's bonds, charges and core levels are used to choose at most three atoms, within 5.5 Å of the defect. On that structure, r²SCAN, the screened hybrid HSE06 and the GGA PBEsol give each one's binding energy as the difference of two total energies (ΔSCF), without and with a whole core hole. Its electron leaves the cell, the valence electrons relax, and the atoms and the other core electrons are held. The hole has no spin, and there is no spin–orbit coupling. Such an energy holds a constant of the PAW file, so only its shift is given, from a reference in the same supercell. Our own code aligns each cell with the perfect one by its far atoms' core levels, and takes out the potential of a charged defect's images, as Kumagai and Oba's point charges (Phys. Rev. B 89, 195205) in the crystal's calculated static permittivity. Bader charges are from critic2, with the smooth valence density summed in the whole density's basins, so they can differ from all-electron ones. The warm-ups start from neutral atoms' density, which in a charged cell draws a harmless warning from VASP's mixer (BRMIX).", "definitions": "A positive shift is to a higher binding energy. It's that between two peaks of one sample, with one Fermi level, in the limit of few defects. A defect that moves the Fermi level also moves all the peaks together, which isn't counted. A charged defect's own potential is counted, with no screening by free carriers or by a nearby defect of the other sign. The initial-state part is from the Kohn–Sham core level in the ground state, and the screening part is the rest, which is negative where the electrons screen the hole better than at the reference. The final state is the one that an SCF with a closed shell reached, and there are no satellites, widths or intensities. Few atoms lie beside a dilute defect, so a shift doesn't show that its peak could be seen. A small v is a vacancy.", "lab_check": "This method missed its lab check, whose mark was a mean miss of 25%. On 36 shifts of a host's atom with one or two known bonds changed, r²SCAN's mean miss was 0.63 eV, or 56% of the measured shifts' mean size (59% in HSE06 and 52% in PBEsol). Of the 34 that were measured at 0.3 eV or more, it gave 33 the right sign and 1 almost no shift, but it gave the smaller shift of Si–H in silicon the wrong sign. All are lines of O, C, Si, Ge or As, so no metal's line was checked, and none was measured at a lone defect in a bulk crystal. They are of the same bond at a surface, at an interface or in a film, where its strain, screening and charge differ. Our shift was too large in 13 of the 14 where our defect was charged (mostly O–H), and too small in 15 of the 22 where it was neutral. On 6 shifts between two forms of a guest, mostly in heavily doped or implanted samples, r²SCAN's mean miss was 2.55 eV (89%), with every sign right. Most of that miss is from two shifts in SiO₂ between forms of opposite charge, which it made about 2.5 times too large.", "known_error": "In our tests in r²SCAN, a cell about twice as large moved 35 shifts at 16 charged defects by a mean 0.02 eV (1.5% of their mean size) and at most 0.08, and 12 shifts at 6 neutral ones by a mean 0.04 eV (6%) and at most 0.15, at a deep defect in silicon. A cutoff of 600 eV with harder PAW files for the light elements moved 20 shifts by a mean 0.01 eV (0.7%). Like atoms' core levels in the perfect cells differ by up to 0.04 eV, and mostly by under 0.01, so a shift of under 0.1 eV means little. Searching 61 defects again, with three times the random moves, found a lower state at 7 of their 183 stable charges (4%).", "notes": ["In our tests on a few gas molecules, the frozen core of this PAW file for P made P 2p shifts about 8% larger than all-electron ΔSCF's in PySCF."], "lines": [{"line": "Cl 2p", "atom": "Cl1", "which": "the defect's own Cl", "neighbours_in_r²SCAN": "3 W at 2.47 Å", "Bader_charge_in_r²SCAN_e": -0.56, "against": "the line of Cl_Se(+1) in the same crystal", "shift_eV": {"r²SCAN": -0.47, "HSE06": -0.48, "PBEsol": -0.46}, "agreement_between_methods": "The three methods agree on the sign. They span 0.02 eV, or 4% of their mean size.", "parts_in_r²SCAN_eV": {"initial_state": -0.47, "screening": 0.0}, "alignment_and_images_included_in_r²SCAN_eV": -0.26, "reference_sites_in_r²SCAN": [{"neighbours": "3 W at 2.47 Å", "Bader_charge_e": -0.56}]}, {"line": "P 2p", "atom": "P2", "which": "the defect's own P", "neighbours_in_r²SCAN": "3 W at 2.43 Å", "Bader_charge_in_r²SCAN_e": -0.56, "against": "the line of P_Se(-1) in the same crystal", "shift_eV": {"r²SCAN": 0.48, "HSE06": 0.49, "PBEsol": 0.46}, "agreement_between_methods": "The three methods agree on the sign. They span 0.03 eV, or 6% of their mean size.", "parts_in_r²SCAN_eV": {"initial_state": 0.47, "screening": 0.01}, "alignment_and_images_included_in_r²SCAN_eV": 0.25, "reference_sites_in_r²SCAN": [{"neighbours": "3 W at 2.44 Å", "Bader_charge_e": -0.58}]}, {"line": "W 4f", "atom": "W5", "which": "the W whose bonds the defect changes most, or one of several such, which is on or near a site of its own, 2.4 Å from the nearest part of the defect", "neighbours_in_r²SCAN": "1 P at 2.43 Å, 1 Cl at 2.47 Å and 4 Se at 2.51 to 2.54 Å", "Bader_charge_in_r²SCAN_e": 1.08, "against": "the line of W in the perfect crystal", "shift_eV": {"r²SCAN": 0.07, "HSE06": 0.07, "PBEsol": 0.07}, "agreement_between_methods": "The three methods agree that it's within 0.1 eV of zero. They span 0.00 eV.", "parts_in_r²SCAN_eV": {"initial_state": 0.06, "screening": 0.01}, "alignment_and_images_included_in_r²SCAN_eV": -0.01, "reference_sites_in_r²SCAN": [{"neighbours": "6 Se at 2.52 Å", "Bader_charge_e": 1.08}]}], "structure_in_r²SCAN": {"shape": "One Cl lies on a 3-fold site of Se, with 3 W at 2.47 Å. One P lies on a 3-fold site of Se, with 3 W at 2.43 Å. Those two atoms are 3.20 Å apart.", "largest_force_eV_per_Å": 0.03, "triplet_above_the_closed_shell_at_this_structure_and_k_point_eV": 1.3, "nearest_and_most_shifted_atoms": {"columns": "atom, x, y and z (Å from the defect's middle), Bader charge (e), and initial-state shift (eV; Cl 2p, P 2p, Se 3d and W 4f) from its own site in the perfect crystal, or for one of the defect's own atoms from its reference", "rows": ["Cl1 0.000 0.000 1.598 -0.56 -0.47", "P2 0.000 0.000 -1.597 -0.56 +0.47", "W3 1.609 -0.930 -0.031 +1.07 +0.06", "W4 -1.609 -0.929 -0.031 +1.08 +0.06", "W5 -0.001 1.859 -0.030 +1.08 +0.06", "Se6 3.252 -0.012 -1.695 -0.52 +0.05", "Se7 1.615 2.823 -1.694 -0.52 +0.05", "Se8 -3.252 -0.012 -1.695 -0.52 +0.05", "Se9 -1.637 -2.811 -1.695 -0.52 +0.05", "Se10 -1.616 2.825 -1.694 -0.52 +0.05", "Se11 1.637 -2.812 -1.695 -0.52 +0.05", "Se12 1.640 2.835 1.642 -0.55 -0.01", "Se13 3.275 0.003 1.641 -0.55 -0.01", "Se14 -3.275 0.003 1.642 -0.55 -0.01", "Se15 -1.635 -2.838 1.642 -0.55 -0.01", "Se16 1.635 -2.839 1.641 -0.55 -0.01"]}, "references": {"Cl_Se(+1)": "One Cl lies on a 3-fold site of Se, with 3 W at 2.47 Å.", "P_Se(-1)": "One P lies on a 3-fold site of Se, with 3 W at 2.44 Å."}, "primitive_cell_Å": ["3.2820 0.0000 0.0000", "-1.6410 2.8423 0.0000", "0.0000 0.0000 12.9600"], "supercell_matrix": [[0, -4, 0], [1, 0, 1], [-5, -3, 0]], "nearest_image_Å": 13.1}, "run_times": ["r²SCAN relaxation in VASP, with core levels and a triplet's single point, 3 runs (120 atoms): 521 to 706 s each on 16 vCPUs (AMD EPYC, Intel Xeon).", "r²SCAN relaxation of the perfect cell in VASP, with core levels (120 atoms): 341 s on 16 vCPUs (AMD EPYC).", "r²SCAN single point in VASP, and its Bader charges in critic2, 4 runs (120 atoms): 173 to 216 s each on 16 vCPUs (AMD EPYC, Intel Xeon).", "r²SCAN single points without a core hole and with each, in VASP, from a semilocal warm-up, 5 runs (120 atoms): 286 to 658 s each on 16 vCPUs (AMD EPYC, Intel Xeon).", "HSE06 single point without a core hole, in VASP, from a semilocal warm-up, 4 runs (120 atoms): 880 to 1,597 s each on 16 vCPUs (AMD EPYC, Intel Xeon).", "HSE06 single point with a core hole, in VASP, from a semilocal warm-up, 7 runs (120 atoms): 1,020 to 1,507 s each on 16 vCPUs (AMD EPYC).", "PBEsol single points without a core hole and with each, in VASP, from a semilocal warm-up, 5 runs (120 atoms): 114 to 414 s each on 16 vCPUs (AMD EPYC, Intel Xeon).", "PBEsol single point without a core hole, in VASP, from a semilocal warm-up (120 atoms): 109 s on 16 vCPUs (AMD EPYC)."]}